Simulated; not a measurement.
{"formula": "BaAuCrTe3", "space_group": "P2_1/m", "property": "a calculation that gave no result", "of": {"calculation": "the electrons' response", "settings": {"functional": "hse06"}}, "method": {"name": "the electrons' response in HSE06, for the crystal as relaxed in r²SCAN+rVV10", "program": "dft"}, "notes": ["The remaining notes are on the crystal's structure and ground state.", "r²SCAN+rVV10 can choose the wrong magnetic order, or give one to a crystal that really has none."], "caution": "The crystal's structure or ground state is in some doubt; see the notes after the results.", "structure": {"cell": {"a": 8.32, "b": 4.314, "c": 9.937, "beta": 104.52}, "sites": [["Ba", "2e", 0.2059, 0.25, 0.2767], ["Au", "2e", 0.0689, 0.25, 0.5876], ["Cr", "2e", 0.6671, 0.25, 0.147], ["Te", "2e", 0.1197, 0.25, 0.8751], ["Te", "2e", 0.5507, 0.25, 0.8644], ["Te", "2e", 0.7158, 0.25, 0.4375]], "relaxed_in": "r²SCAN+rVV10", "starting_structure": "a calculated one from the Open Quantum Materials Database"}, "ground_state": {"method": "r²SCAN+rVV10", "program": "dft", "energy_above_hull_meV_per_atom": 58, "magnetic_order": "antiferromagnetic", "kind_of_order_is_decided_in_this_method": false}, "notes_on_the_results": {"notes": ["The hybrid's run starts from a semilocal one with whole bands filled, and that did not reach self-consistency, as can happen where it has no gap.", "The remaining notes are on the crystal's structure and ground state.", "The magnetic order is undecided, since the lowest states are too close to rank with confidence.", "Calculated moments can open a gap as narrow as this crystal's in one that is really a metal, as r²SCAN's do in TaSe₂, though a real gap may also be wider."]}, "run_times": {"this_calculation": ["HSE06 single point (24 atoms, 15 k-points, spin-polarised): 98 s on 16 vCPUs (Intel Xeon).", "HSE06 DFPT permittivity and Born charges with their ground state, with its SCF unconverged, 2 runs (24 atoms, 15 k-points, spin-polarised): 4.6 to 8.2 min each on 32 vCPUs (Intel Xeon).", "Together these used 7.3 vCPU-hours."]}}